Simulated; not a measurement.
{"formula": "La2CoGa6", "space_group": "Fm-3m", "property": "Bader charges", "method": {"name": "r²SCAN, with Bader's analysis of the density", "program": "our DFT code", "known_error": "In our tests on over 100 crystals, our DFT code's and VASP's mean charges of an element differed by 0.01 e in the median, and by about 0.3 e at most, in perchlorates, where our DFT code's match a calculation with all the electrons."}, "notes": ["A Bader charge is not an oxidation state: in a salt it's usually smaller, and in an alloy it also counts how the atoms share the space.", "Our own script averages the atoms' charges, and gives any maximum of the density on a bond between two like atoms of a non-metal or metalloid to those atoms.", "Electrons between the atoms, as in an electride, count as an atom's unless the density has a maximum there.", "The remaining notes are on the crystal's structure and ground state.", "r²SCAN puts the magnetic metals Cr, Fe and Co too low in energy beside many of their compounds, so one that has been made can seem unstable, most of all where that element is among its competing phases."], "caution": "The crystal's structure or ground state is in some doubt; see the notes after the results.", "values": {"mean_charges_e": {"La": 1.34, "Co": -0.3, "Ga": -0.4}, "mean_basin_volumes_Å3": {"La": 21.6, "Co": 15.4, "Ga": 19.4}}, "structure": {"cell": {"a": 8.884}, "sites": [["La", "8c", 0.25, 0.25, 0.25], ["Co", "4a", 0, 0, 0], ["Ga", "24e", 0.2802, 0, 0]], "relaxed_in": "r²SCAN", "starting_structure": "a calculated one from the Alexandria database"}, "ground_state": {"method": "r²SCAN", "program": "our DFT code", "energy_above_hull_meV_per_atom": 69, "magnetic_order": "antiferromagnetic", "kind_of_order_is_decided_in_this_method": false}, "notes_on_the_results": {"notes": ["The remaining notes are on the crystal's structure and ground state.", "The magnetic order is undecided, since the lowest states are too close to rank with confidence. Only some starts reach its moments, and DFT often gives such a metal moments that the real one lacks, so this one's may not be real."]}, "run_times": {"this_property": ["Our DFT code, r²SCAN single point with Bader charges (18 atoms, 256 k-points, spin-polarised): 29 s on 16 vCPUs (AMD EPYC)."]}}